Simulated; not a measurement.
{"formula": "Sr2Ti2SbAsOF2", "space_group": "I4mm", "property": "band gap and magnetic moments under pressure", "method": {"name": "r²SCAN, from cells of slightly less and more volume with the shape and atoms relaxed, at 0 K", "program": "dft", "known_error": "In our tests of r²SCAN on nine mostly stiff crystals without moments, the gap's dE/d ln V was on average 1.0 eV from the measured one and its dE/dP 7 meV per GPa, though a soft crystal's error per GPa can be many times that, and those tests say nothing of a magnet's slopes."}, "notes": ["The slopes leave out spin–orbit coupling, which can change them.", "The remaining notes are on the crystal's structure and ground state.", "r²SCAN can choose the wrong magnetic order, or give one to a crystal that really has none."], "caution": "Some of these results are doubtful; see the notes after them.", "values": {"gap_slope_with_pressure_meV_per_GPa": 7.8, "gap_slope_with_log_volume_eV": -0.56, "least_direct_gap_slope_with_log_volume_eV": -0.53, "log_moment_slope_with_log_volume": 1.16, "hydrostatic_bulk_modulus_GPa": 71.5}, "structure": {"cell": {"a": 4.087, "c": 20.195}, "sites": [["Sr", "2a", 0, 0, 0], ["Sr", "2a", 0, 0, 0.3612], ["Ti", "4b", 0, 0.5, 0.1655], ["Sb", "2a", 0, 0, 0.766], ["As", "2a", 0, 0, 0.5784], ["O", "2a", 0, 0, 0.1615], ["F", "4b", 0, 0.5, 0.4287]], "relaxed_in": "r²SCAN", "starting_structure": "a calculated one from the Open Quantum Materials Database"}, "ground_state": {"method": "r²SCAN", "program": "dft", "energy_above_hull_meV_per_atom": 0, "band_gap_eV": 0.11, "band_gap_with_spin_orbit_eV": 0.09, "magnetic_order": "antiferromagnetic"}, "notes_on_the_results": {"notes": ["With 1% less and more volume (steps of 0.01 in ln V), and the shape and atoms relaxed, in the same magnetic order, the pressure changes by +0.73 and −0.70 GPa, which is a bulk modulus of 71.5 GPa. Each 1% of volume changes a by 0.20% and c by 0.60%.", "The r²SCAN gap changes by +6 meV when squeezed and by −6 meV when stretched, so dE/d ln V is −0.56 eV and dE/dP is 7.8 meV per GPa.", "The least direct gap changes by +5 meV when squeezed and by −5 meV when stretched, so its dE/d ln V is −0.53 eV and its dE/dP is 7.4 meV per GPa.", "The integral of the spin density's size, which is 0.19 μB per atom, changes by −1.17% when squeezed and by +1.15% when stretched, so d ln m/d ln V is 1.16.", "A slope of under 1 eV in the volume is within the method's error, so even its sign is unsure.", "The remaining notes are on the crystal's structure and ground state.", "In its magnetic order, a distortion shifts atoms by up to 0.03 Å, which is averaged out in the structure that is given.", "The ground state's band edges weren't searched for again with spin–orbit coupling, so its gap with that may be too wide.", "Without a U, the gap in r²SCAN of a compound with moments on an open d shell can be several times too narrow."]}, "run_times": {"this_property": ["r²SCAN relaxation in a fixed cell, 7 runs (36 atoms, 75 k-points, spin-polarised): from 92 s (3 steps) to 2.7 min (5 steps) on 16 vCPUs, summing to 14 min.", "r²SCAN single point with band energies, 3 runs (36 atoms, 75 k-points, bands at 90 k-points, spin-polarised): 3.0 min each on 16 vCPUs (AMD EPYC), summing to 9.0 min.", "Together these used 6.0 vCPU-hours."]}}